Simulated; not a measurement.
{"formula": "IrPS", "space_group": "P2_13", "property": "spin–orbit splittings at the band edges", "method": {"name": "r²SCAN with spin–orbit coupling", "program": "dft", "known_error": "In our tests on 11 semiconductors with no atom heavier than tellurium, r²SCAN's split-off energies were typically 5% under the measured ones (in Carrier and Wei, arXiv:cond-mat/0403409), while its gaps are usually too narrow, and its spin splittings have had only one test against measurement (Sakano et al., arXiv:1205.3005)."}, "notes": ["The bands, and so the gap, were made self-consistent with spin–orbit coupling, with no atom moved.", "Coordinates of k are in the reciprocal axes of the conventional cell.", "The remaining notes are on the crystal's structure and ground state.", "The gap in r²SCAN is typically 20 to 30% too narrow, by our tests."], "values": {"r²SCAN_gap_without_the_coupling_eV": 2.1, "r²SCAN_gap_with_the_coupling_eV": 2.04, "valence_top_at": "near k = (0.45, 0, 0.43)", "conduction_bottom_at": "Γ", "valence_spin_splitting_meV": 45, "conduction_spin_splitting_meV": 0, "conduction_spin_splitting_coefficient_α_eV_Å": "under 0.05"}, "structure": {"cell": {"a": 5.667}, "sites": [["Ir", "4a", 0.2562, 0.2562, 0.2562], ["P", "4a", 0.8616, 0.8616, 0.8616], ["S", "4a", 0.64, 0.64, 0.64]], "relaxed_in": "r²SCAN", "starting_structure": "a calculated one from the Materials Project"}, "ground_state": {"method": "r²SCAN", "program": "dft", "energy_above_hull_meV_per_atom": 14, "magnetic_order": "none"}, "notes_on_the_results": {"notes": ["Without the coupling, neither edge is a threefold level that lies clear of the other bands, so no split-off energy is given.", "Spins at the valence edge: the band's two branches lie 45 meV apart. The edge lies 0.091 Å⁻¹ from M, where time reversal makes them meet, and 65 meV higher than the band there. That is more than the splitting, so the edge has been moved by something else, and no linear coefficient describes it.", "Spins at the conduction edge: the band's two branches lie within 1 meV of each other. Near Γ they have no splitting that is linear in k, or one with a coefficient under 0.05 eV Å. The fit gives about 0.022, which is too small to be resolved here.", "The remaining notes are on the crystal's structure and ground state.", "The crystal lies 14 meV per atom above another structure of this formula, one built by analogy with a form of IrSbS, in space group Pca2_1."]}, "run_times": {"this_property": ["r²SCAN+SOC single point with band energies (12 atoms, 54 k-points, with a search for the band edges over many further k-points): 21 s on 16 vCPUs (AMD EPYC)."]}}